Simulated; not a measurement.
{"formula": "PbIn2UCl8", "space_group": "P2/m", "property": "band gap", "method": {"name": "HSE06, without phonons or spin–orbit coupling", "program": "dft", "known_error": "We have no test on such magnets, and in our tests on four magnetic dioxides of actinides HSE06 missed the measured gap by 0.3 eV on average."}, "notes": ["The least direct gap is taken within one spin.", "Spin–orbit coupling, which is left out, splits a partly filled f shell, and may change this gap markedly.", "Coordinates of k are in the reciprocal axes of the conventional cell.", "The remaining notes are on the crystal's structure and ground state.", "A partly filled 5f shell has several states in r²SCAN, and a calculation can end in one that is up to 0.1 eV per atom above the lowest, with another gap and another ranking of the magnetic orders. In our tests against measurement, r²SCAN bound uranium's fluorides and chlorides too strongly, by 0.06 to 0.24 eV per atom, and most at its highest valences.", "The ground state's moments on uranium are the spins alone, without the orbital moments that spin–orbit coupling brings. The real moments on uranium, and their order, may be quite different, or they may vanish.", "r²SCAN puts the filled 5f levels of uranium too high and the empty ones too low, so the real gap may be much wider than r²SCAN's, as it was by 1.5 to 2 eV in our tests of three dioxides.", "r²SCAN+rVV10 can choose the wrong magnetic order, or give one to a crystal that really has none."], "caution": "The crystal's structure or ground state is in some doubt; see the notes after the results.", "values": {"band_gap_eV": 2.34, "gap_type": "indirect, but nearly direct", "valence_top_at": "zone-boundary point k = (0.5, 0.5, −0.5)", "conduction_bottom_at": "zone-boundary point k = (0.5, 0, −0.5)", "least_direct_gap_eV": 2.37, "least_direct_gap_at": "zone-boundary point k = (0.5, 0.5, −0.5)", "band_gap_with_spin_orbit_eV": null}, "structure": {"cell": {"a": 7.516, "b": 8.841, "c": 5.73, "beta": 101.75}, "sites": [["Pb", "1a", 0, 0, 0], ["In", "2l", 0.5, 0.241, 0.5], ["U", "1b", 0, 0.5, 0], ["Cl", "2m", 0.2307, 0, 0.4614], ["Cl", "2n", 0.1981, 0.5, 0.4223], ["Cl", "4o", 0.2209, 0.2713, 0.9342]], "relaxed_in": "r²SCAN+rVV10", "starting_structure": "a calculated one from the Alexandria database"}, "ground_state": {"method": "r²SCAN+rVV10", "program": "dft", "energy_above_hull_meV_per_atom": 96, "band_gap_eV": 0.96, "band_gap_with_spin_orbit_eV": 0.84, "magnetic_order": "ferromagnetic", "kind_of_order_is_decided_in_this_method": false}, "notes_on_the_results": {"notes": ["Both edges belong to the majority spin.", "HSE06 with spin–orbit coupling isn't set up here for magnets. The change that the coupling makes in r²SCAN+rVV10 would leave a gap of 2.22 eV, but what it does to this partly filled shell there needn't hold in HSE06.", "The remaining notes are on the crystal's structure and ground state.", "The crystal's relaxation moved far from the starting structure.", "The magnetic order is undecided, since the lowest states are too close to rank with confidence.", "The gap depends on the order: in r²SCAN+rVV10 and on the same k-points, another state, with opposed spins and no net moment, has a gap that is 0.09 eV wider."]}, "run_times": {"this_property": ["HSE06 single point with band energies, 2 runs (12 atoms, 20 k-points, bands at 6 k-points, spin-polarised): 10 to 12 min each on 16 vCPUs (Intel Xeon).", "PBEsol+U single point, 2 runs (12 atoms, 8 k-points, spin-polarised): 19 to 38 s each on 4 vCPUs (Intel Xeon).", "PBEsol+U search for the lowest filling of the orbitals (12 atoms, 8 k-points, spin-polarised, light settings): 3.9 min on 4 vCPUs (Intel Xeon).", "Together these used 6.1 vCPU-hours."]}}